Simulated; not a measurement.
{"formula": "BaCd2AsP", "space_group": "P3m1", "property": "band gap", "method": {"name": "HSE06, without phonons or spin–orbit coupling, but for the values that name the coupling", "program": "dft", "known_error": "In our tests on 150 semiconductors to which it gave 1 to 4 eV, HSE06 missed the measured gap by 0.3 eV on average, and was up to about 1 eV too narrow in ionic ones."}, "notes": ["In our tests on 16 gaps under 4 eV, HSE06 with the coupling was 0.2 eV narrower than measured on average, and it can be 1 eV narrower in an ionic crystal."], "structure": {"cell": {"a": 4.461, "c": 7.623}, "sites": [["Ba", "1a", 0, 0, 0], ["Cd", "1b", "1/3", "2/3", 0.3616], ["Cd", "1c", "2/3", "1/3", 0.6206], ["As", "1b", "1/3", "2/3", 0.7316], ["P", "1c", "2/3", "1/3", 0.2614]], "relaxed_in": "r²SCAN+rVV10", "starting_structure": "a calculated one from the Open Quantum Materials Database"}, "values": {"band_gap_eV": 1.2, "gap_type": "direct", "valence_top_at": "Γ", "conduction_bottom_at": "Γ", "least_direct_gap_eV": 1.2, "band_gap_with_spin_orbit_eV": 1.14}, "ground_state": {"method": "r²SCAN+rVV10", "program": "dft", "energy_above_hull_meV_per_atom": 3, "band_gap_eV": 0.91, "magnetic_order": "none"}, "notes_on_the_results": {"notes": ["The gap with spin–orbit coupling is HSE06's, less the 0.06 eV that the coupling takes from the gap in r²SCAN on this structure."]}, "run_times": {"this_property": ["HSE06 single point with band energies (5 atoms, 144 k-points, bands at 1 k-point): 21 s on 16 vCPUs (Intel Xeon).", "r²SCAN single point, 2 runs (5 atoms): 7 s (75 k-points) and 15 s (375 k-points) on 4 vCPUs (Intel Xeon).", "r²SCAN single point with band energies, 2 runs (5 atoms, 196 k-points): 14 s (bands at 13 k-points) and 32 s (bands at 132 k-points) on 4 vCPUs (Intel Xeon).", "r²SCAN+SOC single point with band energies (5 atoms, 144 k-points, with a search for the band edges over many further k-points): 17 s on 16 vCPUs (Intel Xeon).", "Together these used 15 vCPU-minutes.", "Of these, the runs added for a study of the band edges with spin–orbit coupling (methods run: r²SCAN, r²SCAN+SOC) used 9.1 vCPU-minutes.", "A calculation may also rest on runs that weren't added for it."]}}